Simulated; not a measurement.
{"formula": "La3Cu3Sb4", "space_group": "I-43d", "property": "lattice thermal conductivity", "of": {"temperature_K": 300}, "method": {"name": "the phonons' Boltzmann equation with three-phonon, four-phonon and isotope scattering, and wave-like tunnelling between branches, on forces from r²SCAN", "program": "The DFT code, phono3py 4.13 and FourPhonon 1.3, with our own scripts for the force constants and the isotopes' scattering", "known_error": "In our test of r²SCAN near 300 K on 44 crystals that are bonded in three dimensions, it lay typically 13% above single crystals' measured values and 50% above polycrystals', and one in ten was off by a factor of 2. Our tests used an earlier version of our scripts."}, "notes": ["The crystal is taken as perfectly ordered, and any mixing of its elements on one kind of site, as in a solid solution, would usually lower the conductivity, and greatly if their masses differ widely.", "The conductivity is a mean over directions, for the perfect lattice as it is at 0 K, whether or not that survives to this temperature.", "The force constants were fitted to the forces in 50 randomly displaced supercells, with Born charges found by perturbation theory with r²SCAN.", "The strongest bonds set the cubic forces' share, which says little of a loosely held atom.", "The carriers' medians are weighted by the heat that each mode carries, and that of the free path needn't be the product of the other two. These medians follow whichever modes still carry the heat, so more scattering can raise them.", "Branches are counted from the lowest at each wavevector.", "The phonons' mesh has 343 wavevectors, and a listed mode's share of the heat is that of all its equivalent wavevectors together. The modes nearest Γ also stand for the longer waves that the mesh misses, so their shares, and those of the lowest frequencies, depend on the mesh.", "Tunnelling between branches is in the conductivity, and is left out of the shares of the heat and of the medians.", "Wavevectors q are in the reciprocal axes of the conventional cell.", "The values leave out spin–orbit coupling."], "caution": "The crystal's structure or ground state is in some doubt; see the notes after the results.", "structure": {"cell": {"a": 9.888}, "sites": [["La", "12a", 0.375, 0, 0.25], ["Cu", "12b", 0.875, 0, 0.25], ["Sb", "16c", 0.0779, 0.0779, 0.0779]], "relaxed_in": "r²SCAN", "starting_structure": "a calculated one from the Materials Project"}, "values": {"conductivity_W_per_m_K": 2.7, "isotopically_pure_conductivity_W_per_m_K": 2.7, "conductivity_in_100_nm_grains_W_per_m_K": 2.0, "frequency_below_which_heat_is_carried_in_100_nm_grains_cm-1": {"50%": 56, "90%": 124}, "percent_of_heat_by_the_lowest_three_branches_in_100_nm_grains": 57, "lattice_thermal_diffusivity_mm2_per_s": 1.6, "isochoric_heat_capacity_MJ_per_m3_K": 1.67, "heat_carriers": {"median_free_path_nm": null, "median_speed_km_per_s": 2.3, "median_lifetime_ps": null, "percent_of_heat_capacity_that_carries_half_the_heat": null}, "frequency_below_which_heat_is_carried_cm-1": {"50%": 49, "90%": 118}, "percent_of_heat_by_frequency_cm-1": {"0 to 20": 14, "20 to 40": 24, "40 to 60": 24, "60 to 80": 16, "80 to 100": 5, "100 to 120": 8, "120 to 140": 8, "over 140": 1}, "percent_of_heat_by_branch": {"1": 17, "2": 24, "3": 26, "4": 4, "5": 1, "6": 1, "7 to 60": 27}, "modes_that_carry_the_most_heat": [{"branch": 3, "at": "q = (1/7, 1/7, 0)", "equivalent_wavevectors": 12, "frequency_cm-1": 29, "speed_km_per_s": 4.2, "lifetime_ps": null, "percent_of_heat": null}, {"branch": 2, "at": "q = (1/7, 1/7, 0)", "equivalent_wavevectors": 12, "frequency_cm-1": 17, "speed_km_per_s": 2.5, "lifetime_ps": null, "percent_of_heat": null}, {"branch": 3, "at": "q = (2/7, 1/7, 1/7)", "equivalent_wavevectors": 24, "frequency_cm-1": 49, "speed_km_per_s": 3.9, "lifetime_ps": null, "percent_of_heat": null}, {"branch": 1, "at": "q = (1/7, 1/7, 0)", "equivalent_wavevectors": 12, "frequency_cm-1": 17, "speed_km_per_s": 2.5, "lifetime_ps": null, "percent_of_heat": null}, {"branch": 3, "at": "q = (3/7, 1/7, 0)", "equivalent_wavevectors": 24, "frequency_cm-1": 62, "speed_km_per_s": 3.6, "lifetime_ps": null, "percent_of_heat": null}, {"branch": 2, "at": "q = (2/7, 1/7, 1/7)", "equivalent_wavevectors": 24, "frequency_cm-1": 29, "speed_km_per_s": 2.4, "lifetime_ps": null, "percent_of_heat": null}, {"branch": 3, "at": "q = (2/7, 0, 0)", "equivalent_wavevectors": 6, "frequency_cm-1": 41, "speed_km_per_s": 4.0, "lifetime_ps": null, "percent_of_heat": null}, {"branch": 1, "at": "q = (2/7, 1/7, 1/7)", "equivalent_wavevectors": 24, "frequency_cm-1": 29, "speed_km_per_s": 2.3, "lifetime_ps": null, "percent_of_heat": null}], "heat_capacity_weighted_anharmonic_linewidth_percent_of_frequency": 1.1, "cubic_forces_at_classical_thermal_displacements_percent_of_harmonic": 16, "four_phonon_percent_of_heat_carrying_phonons_scattering": 7, "tunnelling_percent_of_conductivity": 11}, "measured": ["Measured: thermal conductivity 2.5 W/(m K) (300 K, less the electrons' part)."], "ground_state": {"method": "r²SCAN", "program": "dft", "energy_above_hull_meV_per_atom": 0, "magnetic_order": "none"}, "notes_on_the_results": {"notes": ["The isotopes' scattering is by Tamura's formula, with each atom's density of modes from our own sum over 16,666 wavevectors, in place of phono3py's widths. The Boltzmann equation's time includes two further solutions that were made as checks.", "The conductivity may not be converged, since the mesh of phonons has only 343 wavevectors.", "In a piezoelectric crystal single modes' lifetimes are sensitive to the dynamical quadrupoles, which are left out. So the listed modes have no lifetimes or shares of the heat, and only the speed is given for the carriers.", "The conductivity would be 8% higher without four-phonon scattering, and unchanged in the relaxation-time approximation.", "Our own correction for the longest sound waves, which phono3py's mesh samples poorly, gives 12% of the conductivity.", "The grains' walls are taken to scatter every phonon. The conductivity in grains includes 0.28 W/(m K) of tunnelling, which was calculated again with the walls' scattering added to the modes' widths.", "Tunnelling isn't calculated again for the mean values without four-phonon scattering and with one isotope of each element, but is held at 0.28 W/(m K).", "By the fitted force constants, the lowest optical mode at Γ is 72 cm⁻¹, with 63% of its kinetic energy on La, 24% on Sb and 13% on Cu; and the lowest mode of the waves that double the cell, at N, is 54 cm⁻¹, moving the atoms mostly across the wavevector, with 43% of its kinetic energy on La, 38% on Sb and 19% on Cu. A mode can be low because its atoms are heavy, so these shares needn't show which atom is held most loosely.", "A separate calculation of its harmonic spectrum, by frozen waves, found no imaginary mode at its own wavevectors.", "The remaining notes are on the crystal's structure and ground state.", "The ground state's band edges weren't searched for again with spin–orbit coupling, so its gap with that may be too wide.", "In r²SCAN, a gap as narrow as this crystal's is often half the real one, or less."]}, "run_times": {"this_property": ["Drawing of randomly displaced supercells: 2 s on 4 vCPUs (Intel Xeon).", "r²SCAN single point, 40 runs: from 72 s (60 atoms, 12 k-points) to 3.6 min (100 atoms, 16 k-points) on 16 vCPUs, summing to 92 min.", "r²SCAN single point, 4 runs: from 4 s (60 atoms, 12 k-points) to 5 s (100 atoms, 12 k-points) on one H100 GPU, summing to 19 s.", "r²SCAN single point, 10 runs: from 2.3 min (60 atoms, 18 k-points) to 7.4 min (80 atoms, 12 k-points) on 4 vCPUs, summing to 40 min.", "r²SCAN DFPT permittivity and Born charges with their ground state (20 atoms, 5×5×5 k-mesh, further k-points of its own for the field's response): 5.9 min on 4 vCPUs (Intel Xeon 6975P-C).", "phono3py and FourPhonon, phonon Boltzmann transport with three-phonon scattering and randomly sampled four-phonon processes, after a fit of force constants to given forces (20 atoms, 343 three-phonon q-points): 2.2 min on 16 vCPUs (AMD EPYC).", "Together these used 28 vCPU-hours and 19 s of an H100."]}}